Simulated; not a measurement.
{"film": "Ni2Si", "face": "δ-Ni₂Si(100)", "precursor": "Ni(tmeda)Cl2", "co_reactants": ["SiH4", "H2"], "abbreviations": {"tmeda": "tetramethylethylenediamine, C6H16N2"}, "about": "A calculated cycle of thermal atomic layer deposition (ALD), in growth on one face of the film itself, so it says nothing of nucleation on another material. Its values are calculated, and use a measurement only where they say so. The precursor and the process may never have been tried, and volatility wasn't calculated. * marks an adsorbed species, (g) a gas and (s) a solid. Formulas show which atoms are joined, and no multiple bonds.", "caveat": "In rev-vdW-DF2's tests of this slab with Cl, CO and an adatom, a finer k-mesh than the energies' moved an energy of adsorption by up to 0.007 eV (0.5%), a wider cell (where the site was the same) by 0.009 eV (0.7%), and more held layers by 0.07 eV (5.0%), where the percentages are of those energies' mean size. The film is taken to be this form of the crystal, though it may grow in another, or be amorphous.", "series": ["Thermal ALD on δ-Ni₂Si(100) with SiH4 and then H2, in which the metal's precursor changes", "Thermal ALD on δ-Ni₂Si(100) from Ni(tmeda)Cl2, in which the co-reactant changes", "Thermal ALD from Ni(tmeda)Cl2 and SiH4 and then H2, in which the film or its face changes"], "conditions": "Ni(tmeda)Cl2 at 10 Pa for 2 s, then SiH4 at 100 Pa for 10 s, then H2 at 100 Pa for 10 s, each followed by 5 s in vacuum.", "method": {"slab": "The slab was cut from the crystal at rev-vdW-DF2's lattice (a = 5.016, b = 3.715, c = 7.040 Å), and is 6.9 Å thick, with its lowest 44% of atoms held and Ni outermost. In rev-vdW-DF2 it had the lowest surface energy, by only 1 to 3%, of 57 endings of 9 low-index faces that aren't polar, each in its smallest cell, at chemical potentials midway between those of the film's equilibria with its two neighbouring solids.", "dft": "Plane-wave PAW DFT in our DFT code. Each adsorbed fragment and each step was calculated alone on a slab about 11 to 14 Å wide. Learned potentials proposed poses and paths, and rev-vdW-DF2 gave the structures and the adsorbates' harmonic vibrations. r²SCAN+rVV10, optB88-vdW and RPBE are single points on those. optB88-vdW is close kin to rev-vdW-DF2, so their agreement shows little. RPBE has no dispersion, and can leave a molecule unbound on those structures, which acts as a false barrier to its landing, so its kinetics means little for bulky precursors.", "network": "The steps were listed by rule: the loss of each ligand, the scissions of small fragments, chosen transfers of H and of ligands, and the ways to volatile products. A step outside that list may be faster. A metal complex or silane that any of our cycles doses is taken only in the pose in which it lands, even where a step makes it on the face. Some have a form that is lower by 0.2 to about 2 eV, so such a step can be far too slow. A larger ligand breaks down only by the one or two routes that a rough search with the learned potential PET-MAD found easiest, and takes H in one order. That choice matters: for one Ru precursor, adding other cycles' carbon fragments cut the growth 7 to 600 times, and the precursor's own deposition thousands of times.", "rates": "Harmonic transition-state theory, on the adsorbates' own modes less a saddle's lowest, with those under 50 cm⁻¹ raised to that, and ideal gases with their full entropy. There's no tunnelling, and equivalent paths count once. Diffusion and a molecule's landing in its adsorbed state are assumed to have no barrier. An atom joins or leaves a solid, with no barrier, as a bare adatom. On a flat face a lone one usually lies well above the solid, so the last ligand may leave more easily at a real step or island. A metal atom can also do so with one of the face's O, as at a kink, and in a further run with one halogen. Either can give etching, which may or may not be real. Where DFT's layers of a compound film's own elements, or of Al or Zn, gather into islands, atoms also pass straight between those and the solids, which can speed etching as well as growth, though a step's values are a lone adatom's. Other atoms first have to leave theirs.", "simulation": "Our own mean-field rate equations, with 15 sites a nm² and nothing fitted to measurements, ran from the clean face for up to 100 cycles. Residues can go on building up for thousands, so even a growth that isn't marked as still changing may later fall, or stop. By-products never return, one with a metal, Si or B but no C or H leaves no faster than its vapour pressure in that functional allows (where it isn't also a reactant, and the calculated solids and 100 Pa of O2 can make it up; RPBE's is often many powers of ten above the others', and can give false etching), and the face keeps its structure. In a cycle, residues stay on top and block the face, and a solid that their chemical potentials favour is only noted. The precursor was also run by itself, on the steps that all its cycles on this face share, and once more with its metal's carbides, nitrides, oxides and phosphides free to grow and one atomic layer of the film within reach. Any carbon of its own can also become graphite, with no barrier, in a third such run, and in no other. In those three its own O, and its N except on a nitride, are crowded as its other fragments are. No other solid has a surface of its own, so the model can miss the growth of an oxide that ends a real window. The cycles ended sooner only where they repeated exactly, or were very slow to integrate. Any others are marked as still changing if their deposit varied by over 5% plus 0.005 atoms a nm² in the last 30, unless they swing. A swing's mean can depend on the time steps. The metal and each calculated compound of the film's two elements can grow, with no barrier to nucleation or to mixing, though a bare metal atom reaches a compound only through its pure solid, and one atomic layer of the earlier film can react in each cycle, or in the whole of a reactant's run by itself. Many windows rest on that depth. Si or B that nothing takes up stays adsorbed, so its dose limits itself by assumption. Bare foreign adatoms that are under 1e-20 a site name no solid, unless the face also holds islands of them, or bare carbon chains.", "crowding": "A fragment's binding weakens as in DFT's layers of it, or of one with the same two or more atoms other than H, and steeply beyond the densest, which a small cell can make too sharp for a large ligand. Any other, and NH3, is raised by the layer's spreading pressure times its van der Waals footprint, and if it's volatile by at most its binding. Any attraction in DFT's layers is left out, unless single atoms gather into islands. A gas with a calculated vapour pressure counts as volatile above 1e-4 Pa, a sharp switch that can itself start or stop the growth. Only this cycle's own layers lend their curves, so another cycle on this face may crowd the same fragment differently. A molecule that may lie on top of the layer takes almost no room, so one that evaporates slowly can pile up past a layer. A metal complex's saddle is raised as its reactants are, and any other by the mean of its two sides. There are no hydrogen bonds between unlike species, so NH3 and H2O are hindered too much. In 5678 of our rev-vdW-DF2 calculations of a fragment or a saddle in a layer of another, made after this rule was chosen, the mean rise was 0.52 eV, and 0.80 eV by this rule, whose mean error was 0.50 eV (77% of the rises' mean size). 40% of those layers were of O, CO, Cl or F, and 75% on pure metals. A full layer can jam, since a step's products need their whole size in it, which can give a false lack of growth. Growth can be very sensitive to those sizes: making one residue 7% smaller cut one cycle's a hundredfold, and giving fragments that differ only in H their own sizes, in place of one, moved some onsets by over 200 K, in several functionals alike. The model also assumes that H crowds only H, that bare metal atoms crowd only each other, that a co-reactant's own O, N, halogen, Si, B, Al or Zn species crowd only each other (but for O beside a halide or oxide precursor), and that all the rest crowd each other. In DFT's layers those groups do crowd each other. The assumption stands in for a real layer's defects and for reactions on top of it, so the groups' amounts can add up to more than a real face holds. One further run has a single group. Where a layer was calculated in two cells, and its lone fragment binds more strongly in the wider one than in the narrower, that gain is left out, as is any smaller repulsion."}, "checks_against_measurements": ["This model missed our pass mark against published processes (70% of each outcome right, and temperatures within 50 K, better than guessing their median and 75% in order). So did an earlier version, whose cases guided its changes. It ran at its own doses, on flat faces, and is fitted to no case, but wasn't built blind to any. Growth counted, self-limited or not, at any temperature that the paper tried, unless one foreign solid stayed favoured. The figures are rev-vdW-DF2's. Its new cases are too few for a pass. Of 6 processes that grew the metal, it grew it in 3, but all of those are just old cases with one more dose. In 6 that grew an oxide or a nitride, it grew no metal, but nothing else either. For 7 precursors, its temperatures of decomposition were a mean 219 K from the published ones (42% of the absolute temperature; +162 K with its sign), or 120 K (23%; +40 K) if their carbon can become graphite, against 85 K for guessing their median. Many of the published ones are only upper bounds, and one is disputed. On the old cases, which are no test of the changes, it grew the metal in 19 of the 24 that did (RPBE in 4, and rev-vdW-DF2 in 2 if every adsorbate crowds every other), and wrongly in 3 of the 11 that didn't. It was off by 78 K (16%; +58 K) in 18 lowest reported temperatures of growth, against 47 K for guessing, and by 267 K (50%; +255 K) in 8 of decomposition, or 126 K (24%; +37 K) with graphite, against 86 K. Temperatures outside 50 to 650 °C count as those ends, and without graphite 9 of the 15 precursors didn't decompose below 650 °C. Most of the processes that grew the metal burn the ligands of Ru, Rh or Ir, and none confirms the model's growth from a chloride, or of a silicide or an aluminide.", "Against the tabulated enthalpies of 26 whole reactions of 12 precursors (halides, carbonyls and RuO₄), for each molecule of precursor, the mean absolute error was 1.57 eV (47% of the mean size) in rev-vdW-DF2, 1.59 (47%) in r²SCAN+rVV10, 1.94 (57%) in optB88-vdW and 1.76 (52%) in RPBE. Every one was too far uphill in every method, so the methods' spread doesn't show this error. VASP repeated three of them in all but RPBE, and was a further 0.05 to 0.36 eV uphill (2% to 13% of the error). In rev-vdW-DF2, 93 differences between them of over 0.3 eV (5.1 on average) were 15% off, and 95% had the right sign. So rev-vdW-DF2 missed our pass mark (0.5 eV and 15%). For 3 that burn two precursors' ligands, the mean absolute error was 5.53 eV (8.9% of the mean size) in rev-vdW-DF2, 4.46 (7.1%) in r²SCAN+rVV10, 5.67 (9.1%) in optB88-vdW and 4.88 (7.8%) in RPBE. So rev-vdW-DF2 missed our pass mark (the same).", "Against 15 barriers of small molecules on Ru, Rh, Ir and NiAl, derived from measurements (three are those of functionals that match molecular beams, one of them RPBE), the mean absolute error was 0.41 eV (46% of the mean size) in rev-vdW-DF2, 0.50 (55%) in r²SCAN+rVV10, 0.35 (39%) in optB88-vdW and 0.16 (18%) in RPBE. On average rev-vdW-DF2 put the 7 from the gas 0.56 eV (77%) too low, the 5 splittings on the surface 0.29 eV (31%) too low and the 3 recombinations 0.28 eV (22%) too high. In rev-vdW-DF2, 29 differences between them of over 0.2 eV (0.87 on average) were 58% off, and 86% had the right sign. So rev-vdW-DF2 missed our pass mark (0.2 eV and 25%, with differences under 50% off and 85% right in sign). RPBE met it. Trends between faces are barely tested. No measured case had a halogen, a precursor or a large ligand, or was on Mo or a silicide.", "Against 9 binding energies of H, O and small molecules on Ru, Rh and Ir, derived from measurements, the mean absolute error was 0.33 eV (29% of the mean size) in rev-vdW-DF2, 0.49 (43%) in r²SCAN+rVV10, 0.33 (29%) in optB88-vdW and 0.29 (25%) in RPBE. In rev-vdW-DF2, all of them were too strong. RPBE's error is mostly that of NH₃ and two alkanes, which it binds too weakly or not at all. In rev-vdW-DF2, 7 differences between them of over 0.2 eV (0.61 on average) were 25% off, and 100% had the right sign. So rev-vdW-DF2 missed our pass mark (0.2 eV and 25%, with differences under 50% off and 85% right in sign). Trends between faces are barely tested. No measured case had a halogen, a precursor or a large ligand, or was on Mo or a compound."], "this_network": {"fragments": 87, "steps": {"with a saddle": 127, "with an estimated top": 3, "dropped, since a fragment of theirs falls apart by itself": 1}, "layers": 18}, "how_steps_are_given": "Each functional's list is the reaction energy and the barrier (electronic, in eV), and log10 of the rate constant per second at 200, 300 and 400 °C. All are for the bare face, and count from reactants that lie apart, so crowding changes them. A rate is the constant times each reactant's coverage, and a landing's is for one site at its dose's pressure. The bonds and the prefactor are rev-vdW-DF2's, and the prefactor goes with the electronic barrier at 300 °C. The lists of fastest steps rank only scissions, chosen transfers and desorption, and not additions or most other reverse steps, which may be faster.", "cycle": {"simulation": "rev-vdW-DF2's at 150 °C", "outcome": "self-limited growth, off the film's composition; a dose converts or removes nearly all of the main solid within reach, so the amounts may depend on that assumed depth", "its last cycle's balance for each Ni atom, to two figures, without traces but with side reactions, which an endless supply of gas can make huge": "Ni(tmeda)Cl2(g) + 2.7 SiH4(g) → NiSi2(s) + 0.99 tmeda(g) + 0.27 SiCl4(g) + 0.056 SiHCl3(g) + 0.33 SiCl2(g) + 5.3 H2(g)", "doubt": "For its gases to leave at 150 °C, the model's crowding has to weaken their binding: SiCl2's by at least 1.1 eV. On a real face they may stay, or react in another way.", "route": "One closed route along that cycle's net flows, for one unit of NiSi2. Others run beside it, so its net reaction needn't be the balance. On balance this route takes up no H2.", "net": {"reaction": "Ni(tmeda)Cl2(g) + 5/2 SiH4(g) → NiSi2(s) + tmeda(g) + 1/2 SiCl4(g) + 5 H2(g)", "electronic energy, and free energy at 200, 300 and 400 °C with each gas at 1 bar, in eV": {"rev-vdW-DF2": [-2.37, -4.26, -4.6, -4.96], "r²SCAN+rVV10": [-1.68, -3.58, -3.92, -4.27], "optB88-vdW": [-1.91, -3.8, -4.15, -4.5], "RPBE": [-2.01, -3.9, -4.25, -4.6]}, "agreement": "The functionals agree on the sign at 300 °C, where they differ by up to 0.68 eV, or 16% of its mean size.", "by_other_methods": {"about": "Enthalpy at 298 K, partly from measurement. The gases and the solid's free atoms are in each method, in Gaussians, with rev-vdW-DF2's vibrations. The atoms condense by their elements' measured enthalpies of sublimation (CRC Handbook, 2000), and a compound forms from its elements in rev-vdW-DF2. It has no spin–orbit coupling, whose lowering of a heavy atom would put deposition further downhill. No rate or simulation uses it. Against the tabulated enthalpies of 12 reductions of gaseous halides and oxides by H₂, the mean absolute error was 0.46 eV (20% of the mean size) in ωB97M-V, 0.55 (23%) in ωB97M(2) and 0.35 (15%) in CCSD(T). So ωB97M-V missed our pass mark (0.5 eV and 15%). On the 26 reactions by which the slabs' methods were checked, the mean absolute error was 0.72 eV (21% of the mean size) in ωB97M-V, 0.85 (25%) in ωB97M(2) and 0.32 (9.4%) in CCSD(T). On the 3 that burn ligands, the mean absolute error was 1.68 eV (2.7% of the mean size) in ωB97M-V, 1.68 (2.7%) in ωB97M(2) and 0.32 (2.1%) in CCSD(T) (on the 1 that gave a value). No scored case had Rh or Ir. The double hybrid ωB97M(2) can break down on Ni and Co complexes: it gives 4.0 eV for Ni(CO)4 → Ni + 4 CO, over twice CCSD(T)'s 1.9. No scored case had Co.", "enthalpy_at_25_°C_eV": {"CCSD(T)": -1.72, "ωB97M-V": -1.8, "ωB97M(2)": -1.53}}}, "doses": [{"dose": "Ni(tmeda)Cl2", "sum": "2/3 NiSi2(s) + Ni(tmeda)Cl2(g) → 5/6 Ni2Si(s) + tmeda(g) + 1/2 SiCl4(g)", "steps": [{"step": "Ni(tmeda)Cl2(g) → Ni(tmeda)Cl2*", "rev-vdW-DF2": [-2.59, 0.0, 3.7, 3.7, 3.6], "r²SCAN+rVV10": [-2.32, 0.0, 3.7, 3.7, 3.6], "optB88-vdW": [-2.69, 0.0, 3.7, 3.7, 3.6], "RPBE": [-0.89, 0.0, 3.7, 3.7, 3.6]}, {"step": "Ni(tmeda)Cl2* → NiCl2* + tmeda*", "note": "Its top isn't a converged saddle, but is held where a learned potential's was.", "rev-vdW-DF2": [-1.69, 11.0, 11.4, 11.7], "r²SCAN+rVV10": [-1.7, 0.0, 13.0, 13.1, 13.1], "optB88-vdW": [-1.54, 0.2, 11.4, 11.7, 11.9], "RPBE": [-1.35, 0.24, 11.0, 11.4, 11.6], "log10_prefactor": 13.4}, {"step": "tmeda* → tmeda(g)", "rev-vdW-DF2": [2.47, 2.47, -5.6, -1.3, 1.7], "r²SCAN+rVV10": [2.81, 2.81, -9.2, -4.2, -0.8], "optB88-vdW": [2.56, 2.56, -6.5, -2.0, 1.1], "RPBE": [0.77, 0.77, 12.6, 13.1, 13.1], "log10_prefactor": 20.5}, {"step": "NiCl2* → NiCl* + Cl*", "rev-vdW-DF2": [-0.18, 0.22, 10.5, 10.9, 11.2], "r²SCAN+rVV10": [-0.25, 0.22, 10.4, 10.8, 11.1], "optB88-vdW": [-0.13, 0.24, 10.2, 10.7, 11.0], "RPBE": [-0.12, 0.22, 10.4, 10.8, 11.1], "bonds_at_the_saddle": "Ni–Cl 2.87 Å", "log10_prefactor": 12.8}, {"step": "NiCl* → Ni* + Cl*", "rev-vdW-DF2": [0.12, 0.25, 9.9, 10.3, 10.7], "r²SCAN+rVV10": [0.35, 8.9, 9.5, 10.0], "optB88-vdW": [0.05, 0.2, 10.4, 10.8, 11.1], "RPBE": [0.07, 0.21, 10.3, 10.7, 11.0], "bonds_at_the_saddle": "Ni–Cl 3.02 Å", "log10_prefactor": 12.6}, {"step": "Ni* → Ni(s)", "reaction_energy_eV": {"rev-vdW-DF2": -0.06, "r²SCAN+rVV10": -0.2, "optB88-vdW": -0.02, "RPBE": 0.08}}, {"step": "SiCl4* → SiCl4(g)", "times": "1/2", "rev-vdW-DF2": [0.95, 0.95, 6.8, 8.4, 9.4], "r²SCAN+rVV10": [1.14, 1.14, 4.7, 6.6, 8.0], "optB88-vdW": [0.99, 0.99, 6.4, 8.0, 9.1], "RPBE": [-0.09, 0.0, 13.0, 13.1, 13.1], "log10_prefactor": 16.7}, {"step": "SiCl3* + Cl* → SiCl4*", "times": "1/2", "rev-vdW-DF2": [1.15, 1.55, -4.1, -1.2, 0.8], "r²SCAN+rVV10": [1.18, 1.62, -4.9, -1.9, 0.2], "optB88-vdW": [1.1, 1.54, -4.0, -1.1, 0.9], "RPBE": [1.02, 1.52, -3.9, -1.0, 1.0], "bonds_at_the_saddle": "Si–Cl 2.08 Å", "log10_prefactor": 12.4}, {"step": "SiCl2* + Cl* → SiCl3*", "times": "1/2", "rev-vdW-DF2": [0.22, 0.44, 7.8, 8.7, 9.2], "r²SCAN+rVV10": [0.31, 0.43, 7.9, 8.7, 9.3], "optB88-vdW": [0.08, 0.44, 7.7, 8.6, 9.2], "RPBE": [0.03, 0.42, 8.0, 8.8, 9.3], "bonds_at_the_saddle": "Si–Cl 2.92 Å", "log10_prefactor": 12.5}, {"step": "SiCl* + Cl* → SiCl2*", "times": "1/2", "rev-vdW-DF2": [0.13, 0.24, 9.9, 10.3, 10.6], "r²SCAN+rVV10": [0.01, 0.18, 10.5, 10.8, 11.1], "optB88-vdW": [0.16, 0.25, 9.8, 10.2, 10.5], "RPBE": [0.35, 0.44, 7.7, 8.5, 9.1], "bonds_at_the_saddle": "Si–Cl 2.75 Å", "log10_prefactor": 12.4}, {"step": "NiSi2(s) → NiSi(s) + Si*", "times": "5/3", "reaction_energy_eV": {"rev-vdW-DF2": -0.44, "r²SCAN+rVV10": -0.28, "optB88-vdW": -0.45, "RPBE": -0.49}}, {"step": "2 NiSi(s) → Ni2Si(s) + Si*", "times": "5/6", "reaction_energy_eV": {"rev-vdW-DF2": -0.07, "r²SCAN+rVV10": -0.05, "optB88-vdW": -0.05, "RPBE": -0.2}}, {"step": "1/2 Ni(s) + Si* → 1/2 NiSi2(s)", "times": "2", "reaction_energy_eV": {"rev-vdW-DF2": -0.05, "r²SCAN+rVV10": -0.16, "optB88-vdW": -0.03, "RPBE": 0.04}}, {"step": "Cl* + Si* → SiCl*", "times": "1/2", "rev-vdW-DF2": [0.21, 0.54, 7.1, 8.1, 8.8], "r²SCAN+rVV10": [0.26, 0.58, 6.7, 7.8, 8.5], "optB88-vdW": [0.17, 0.53, 7.2, 8.2, 8.9], "RPBE": [-0.03, 0.49, 7.6, 8.5, 9.2], "bonds_at_the_saddle": "Si–Cl 2.28 Å", "log10_prefactor": 12.8}]}, {"dose": "SiH4", "sum": "5/6 Ni2Si(s) + 5/2 SiH4(g) → 5/3 NiSi2(s) + 5 H2(g)", "steps": [{"step": "SiH4(g) → SiH4*", "times": "5/2", "rev-vdW-DF2": [-1.7, 0.0, 5.2, 5.1, 5.1], "r²SCAN+rVV10": [-2.01, 0.0, 5.2, 5.1, 5.1], "optB88-vdW": [-1.55, 0.0, 5.2, 5.1, 5.1], "RPBE": [-1.1, 0.0, 5.2, 5.1, 5.1]}, {"step": "SiH4* → SiH3* + H*", "times": "5/2", "rev-vdW-DF2": [-0.44, 0.1, 12.1, 12.2, 12.3], "r²SCAN+rVV10": [-0.53, 0.15, 11.6, 11.8, 12.0], "optB88-vdW": [-0.3, 0.09, 12.2, 12.3, 12.4], "RPBE": [-0.38, 0.02, 13.0, 13.0, 13.0], "bonds_at_the_saddle": "Si–H 2.10 Å", "log10_prefactor": 13.1}, {"step": "SiH3* → SiH2* + H*", "times": "5/2", "rev-vdW-DF2": [0.37, 0.37, 9.9, 10.5, 11.0], "r²SCAN+rVV10": [0.43, 0.43, 9.4, 10.1, 10.7], "optB88-vdW": [0.39, 0.41, 9.6, 10.3, 10.8], "RPBE": [0.35, 0.37, 9.9, 10.5, 11.0], "bonds_at_the_saddle": "Si–H 2.37 Å", "log10_prefactor": 13.8}, {"step": "SiH2* → SiH* + H*", "times": "5/2", "rev-vdW-DF2": [0.03, 0.34, 10.3, 10.8, 11.2], "r²SCAN+rVV10": [0.02, 0.41, 9.5, 10.2, 10.7], "optB88-vdW": [0.06, 0.37, 9.9, 10.5, 10.9], "RPBE": [-0.06, 0.3, 10.6, 11.1, 11.5], "bonds_at_the_saddle": "Si–H 2.30 Å", "log10_prefactor": 13.8}, {"step": "SiH* → Si* + H*", "times": "5/2", "rev-vdW-DF2": [-0.02, 0.22, 11.4, 11.7, 12.0], "r²SCAN+rVV10": [0.17, 0.29, 10.7, 11.1, 11.5], "optB88-vdW": [0.01, 0.29, 10.7, 11.2, 11.5], "RPBE": [-0.05, 0.37, 9.9, 10.5, 10.9], "bonds_at_the_saddle": "Si–H 1.91 Å", "log10_prefactor": 13.7}, {"step": "1/3 Ni2Si(s) + Si* → 2/3 NiSi2(s)", "times": "5/2", "reaction_energy_eV": {"rev-vdW-DF2": 0.32, "r²SCAN+rVV10": 0.2, "optB88-vdW": 0.32, "RPBE": 0.39}}, {"step": "2 H* → H2*", "times": "5", "rev-vdW-DF2": [-0.04, 0.4, 9.3, 10.1, 10.7], "r²SCAN+rVV10": [-0.05, 0.37, 9.7, 10.4, 10.9], "optB88-vdW": [-0.09, 0.4, 9.4, 10.2, 10.7], "RPBE": [-0.01, 0.47, 8.7, 9.6, 10.2], "bonds_at_the_saddle": "H–H 1.59 Å", "log10_prefactor": 13.7}, {"step": "H2* → H2(g)", "times": "5", "rev-vdW-DF2": [0.58, 0.58, 9.0, 9.9, 10.6], "r²SCAN+rVV10": [0.73, 0.73, 7.4, 8.6, 9.5], "optB88-vdW": [0.52, 0.52, 9.7, 10.5, 11.1], "RPBE": [0.37, 0.37, 11.2, 11.7, 12.1], "log10_prefactor": 15.0}]}]}, "competing_reactions": {"fastest_steps_of_each_reactant_and_ligand": {"Ni(tmeda)Cl2*": [{"step": "Ni(tmeda)Cl2* → NiCl2* + tmeda*", "values": "as above"}, {"step": "Ni(tmeda)Cl2* → Ni(tmeda)Cl* + Cl*", "rev-vdW-DF2": [-1.38, 0.33, 10.1, 10.7, 11.2], "r²SCAN+rVV10": [-1.44, 0.03, 13.0, 13.1, 13.1], "optB88-vdW": [-1.18, 0.28, 10.6, 11.2, 11.5], "RPBE": [-0.93, 0.26, 10.9, 11.3, 11.7], "bonds_at_the_saddle": "Ni–Cl 3.02 Å", "log10_prefactor": 13.6}, {"step": "Ni(tmeda)Cl2* → Ni(CH3N(CH3)CH2CHN(CH3)CH3)Cl2* + H*", "rev-vdW-DF2": [-0.89, 0.75, 8.5, 9.6, 10.4], "r²SCAN+rVV10": [-0.89, 0.9, 6.9, 8.2, 9.2], "optB88-vdW": [-0.69, 0.86, 7.2, 8.5, 9.5], "RPBE": [-0.22, 1.0, 5.7, 7.3, 8.4], "bonds_at_the_saddle": "C–H 1.89 Å", "log10_prefactor": 16.1}, {"step": "Ni(tmeda)Cl2* → Ni(tmeda)Cl2(g)", "rev-vdW-DF2": [2.59, 2.59, -9.0, -4.4, -1.2], "r²SCAN+rVV10": [2.32, 2.32, -6.1, -2.0, 0.9], "optB88-vdW": [2.69, 2.69, -10.1, -5.3, -1.9], "RPBE": [0.89, 0.89, 9.1, 10.6, 11.6], "log10_prefactor": 18.4}], "SiH4*": [{"step": "SiH4* → SiH3* + H*", "values": "as above"}, {"step": "SiH4* + Cl* → SiH3* + HCl*", "rev-vdW-DF2": [0.63, 1.02, 2.9, 4.7, 6.0], "r²SCAN+rVV10": [0.63, 1.17, 1.3, 3.3, 4.8], "optB88-vdW": [0.73, 1.04, 2.7, 4.5, 5.8], "RPBE": [0.56, 1.01, 3.0, 4.8, 6.0], "bonds_at_the_saddle": "Si–H 3.00 Å, H–Cl 1.44 Å", "log10_prefactor": 13.6}, {"step": "SiH4* → SiH4(g)", "rev-vdW-DF2": [1.7, 1.7, -2.0, 1.0, 3.2], "r²SCAN+rVV10": [2.01, 2.01, -5.3, -1.7, 0.8], "optB88-vdW": [1.55, 1.55, -0.4, 2.4, 4.3], "RPBE": [1.1, 1.1, 4.4, 6.3, 7.6], "log10_prefactor": 16.0}], "H2*": [{"step": "H2* → 2 H*", "rev-vdW-DF2": [0.04, 0.44, 9.3, 10.0, 10.5], "r²SCAN+rVV10": [0.05, 0.41, 9.6, 10.2, 10.7], "optB88-vdW": [0.09, 0.48, 8.9, 9.6, 10.2], "RPBE": [0.01, 0.48, 8.9, 9.7, 10.2], "bonds_at_the_saddle": "H–H 1.59 Å", "log10_prefactor": 13.9}, {"step": "H2* → H2(g)", "values": "as above"}, {"step": "H2* + Cl* → HCl* + H*", "note": "Its top isn't a converged saddle, but is held where a learned potential's was.", "rev-vdW-DF2": [1.11, 1.12, 2.2, 4.1, 5.4], "r²SCAN+rVV10": [1.2, 1.24, 1.0, 3.1, 4.6], "optB88-vdW": [1.12, 1.16, 1.8, 3.8, 5.1], "RPBE": [0.95, 1.06, 2.9, 4.6, 5.9], "log10_prefactor": 14.0}], "tmeda*": [{"step": "tmeda* → CH3N(CH3)CH2CHN(CH3)CH3* + H*", "rev-vdW-DF2": [0.39, 1.18, 2.7, 4.7, 6.0], "r²SCAN+rVV10": [0.36, 1.16, 3.0, 4.8, 6.2], "optB88-vdW": [0.49, 1.34, 1.1, 3.3, 4.9], "RPBE": [0.48, 1.32, 1.3, 3.5, 5.0], "bonds_at_the_saddle": "C–H 1.54 Å", "log10_prefactor": 15.1}, {"step": "tmeda* → tmeda(g)", "values": "as above"}]}, "the_precursor_alone": {"about": "One dose and purge of the precursor on the clean face at 400 °C, in rev-vdW-DF2's simulation.", "gases_given_off_less_taken_up_per_nm2": {"Ni(tmeda)Cl2(g)": -15, "tmeda(g)": 12, "H2(g)": 5.1, "SiCl4(g)": 5.0, "HCl(g)": 2.4, "HCN(g)": 1.5, "CH3N(CH3)CHCHN(CH3)CH3(g)": 1.4}, "left_on_each_nm2": {"Ni*": 3.8, "NiCl2*": 2.8, "C2*": 1.2, "Cl*": 0.53, "NiCl*": 0.11}, "one_of_its_routes": "Ni(tmeda)Cl2(g) → NiCl2* + tmeda(g)", "steps": [{"step": "Ni(tmeda)Cl2(g) → Ni(tmeda)Cl2*", "values": "as above"}, {"step": "Ni(tmeda)Cl2* → NiCl2* + tmeda*", "values": "as above"}, {"step": "tmeda* → tmeda(g)", "values": "as above"}]}, "by_thermodynamics": {"about": "Each reactant's most favourable overall reaction by itself or with the film, whatever its rate, among the calculated solids and this network's gases, by rev-vdW-DF2's free energy at 300 °C.", "Ni(tmeda)Cl2": {"reaction": "74/7 Ni2Si(s) + Ni(tmeda)Cl2(g) → 5/7 Ni31Si12(s) + 1/2 Si3N4(s) + 2 C(s) + 1/2 SiCl4(g) + 4 CH4(g)", "electronic energy, and free energy at 200, 300 and 400 °C with each gas at 1 bar, in eV": {"rev-vdW-DF2": [-4.79, -7.53, -8.01, -8.48], "r²SCAN+rVV10": [-4.49, -7.23, -7.71, -8.18], "optB88-vdW": [-5.32, -8.06, -8.54, -9.01], "RPBE": [-4.91, -7.65, -8.13, -8.6]}, "agreement": "The functionals agree on the sign at 300 °C, where they differ by up to 0.83 eV, or 10% of its mean size."}, "SiH4": {"reaction": "Ni2Si(s) + SiH4(g) → 2 NiSi(s) + 2 H2(g)", "electronic energy, and free energy at 200, 300 and 400 °C with each gas at 1 bar, in eV": {"rev-vdW-DF2": [-0.6, -1.09, -1.18, -1.27], "r²SCAN+rVV10": [-0.51, -1.0, -1.09, -1.19], "optB88-vdW": [-0.48, -0.97, -1.06, -1.16], "RPBE": [-0.32, -0.81, -0.9, -0.99]}, "agreement": "The functionals agree on the sign at 300 °C, where they differ by up to 0.28 eV, or 26% of its mean size."}, "H2": "none"}, "decomposition_in_the_gas": {"method": "Single points in Gaussian bases in our DFT code, on PBE0-D3(BJ) structures, for the single steps that a search with the learned potential OrbMol-v2 found likeliest. Saddles have transition-state theory's rates, and bonds that break without one a ceiling, from rejoining at every collision. The rates are for 10 Pa of the vapour in 100 Pa of N2, and are forward ones alone, so less is lost where the products rejoin. Surfaces, chains and routes of several steps aren't counted, and can be far faster. Against 5 measured rates of silanes' and aluminium alkyls' eliminations at high pressure, the rates were off by a mean factor of 18.1 in ωB97M-V, 19.8 in PBE0-D3(BJ) and 86.0 in r²SCAN-D4. As free-energy barriers, in ωB97M-V, 8 differences between them of over 0.2 eV (0.68 on average) were 29% off, and 100% had the right sign. So ωB97M-V missed our pass mark (tenfold, with differences under 50% off and 85% right in sign). No transition metal's rate was checked, nor the slowing at low pressure. These rates aren't in the simulation.", "Ni(tmeda)Cl2": {"fastest_at_400_°C": "Ni(tmeda)Cl2 → NiCl2 + tmeda", "doubts": ["Some of these results are doubtful; see the notes after them."], "log10 of a ceiling on the calculated channels' forward rate per second at 200, 300 and 400 °C": {"ωB97M-V": [-6.5, -2.2, 0.9], "PBE0-D3(BJ)": [-5.7, -1.5, 1.4], "r²SCAN-D4": [-5.7, -1.4, 1.5], "ωB97M(2)": [-7.6, -3.0, 0.1], "CCSD(T)": [-9.4, -4.5, -1.1]}, "notes_on_the_results": {"doubts": ["ωB97M-V's energy of Ni(tmeda)Cl2 → NiCl2 + tmeda is 26 kJ/mol below CCSD(T)'s 269 (both electronic), so the main value is unsure."]}}, "SiH4": {"fastest_at_400_°C": "SiH4 → SiH2 + H2", "doubts": ["This molecule is one of the check's. At 837 °C and high pressure, ωB97M-V's rate for single molecules is 7.4 times too slow."], "log10 of the calculated channels' forward rate per second at 200, 300 and 400 °C": {"ωB97M-V": [-13.9, -9.4, -6.3], "PBE0-D3(BJ)": [-14.8, -10.2, -6.9], "r²SCAN-D4": [-15.2, -10.5, -7.2], "ωB97M(2)": [-14.9, -10.2, -7.0], "CCSD(T)": [-14.4, -9.8, -6.7]}}, "H2": {"fastest_at_400_°C": "H2 → 2 H", "log10 of a ceiling on the calculated channels' forward rate per second at 200, 300 and 400 °C": {"ωB97M-V": [-39.8, -31.6, -25.8], "PBE0-D3(BJ)": [-38.0, -30.1, -24.5], "r²SCAN-D4": [-39.4, -31.3, -25.6], "ωB97M(2)": [-39.8, -31.6, -25.8], "CCSD(T)": [-40.2, -31.9, -26.1]}}}}, "simulated_growth": {"about": "Simulated every 25 °C. Growth is the metal's atoms a nm² in the last cycle, and counts from 0.15. It's unlimited, as in chemical vapour deposition, if it's over 30 or if a dose of the precursor by itself still deposits over a quarter as much after 200 to 1,900 s of it, on the shared steps, which lack any traps or routes that this cycle's add. That deposit may then still be changing, by tenfold or more. What one reactant deposits otherwise is named at about that share, and etching is a net loss of the metal. Such rates assume an endless supply of gas. Self-limited growth needn't be saturated, since the cycle may clear the residues that stop a reactant by itself. A window is where growth is self-limited, the metal's share of the deposit is within 9 at.% of the film's, the precursor doesn't go on depositing with its residues, and no foreign solid is named. One is named only if it's favoured at the end of every dose (in unlimited growth, of the precursor's), among the elements and the incomplete set of compounds, nearly all binary, that were calculated. The face also has to hold over one atom a nm² of each of its foreign elements, even if only in whole ligands, so a solid may be favoured within a window too. Of several, the one that gains most for each of its atoms is named, though another may be more stable. All four functionals put every checked deposition from a halide, a carbonyl or RuO4 too far uphill, by about half of its enthalpy's mean size, so a lack of growth, or etching, may be false even where they agree.", "doubt": "Any metal from the precursor by itself grows at this compound face's rates, though it would soon cover the face, so such growth may be false. The precursor's carbon has no sink in the model's main runs, so any that stays shuts the face, and limits the growth by assumption. A lack of deposition by the precursor alone, or a window's upper end, is therefore no sign that it's stable. In the other limit, if its carbon can also become graphite with no barrier, which may be too easy, the precursor alone first goes on depositing at 350 °C in rev-vdW-DF2. Only bare C atoms and chains become graphite, so any other fragments can jam the face, and delay that by over 100 K. NiCl2 leaves as fast as its vapour pressure in the model allows at 350 to 375 °C in r²SCAN+rVV10. That rate is an upper bound, and the pressure can be several powers of ten off, so any etching, onset or end of growth there is unsure. Each functional takes free Ni(tmeda)Cl2 at its own lowest spin, with 0 unpaired electrons in rev-vdW-DF2, but 2 in r²SCAN+rVV10 and 2 in RPBE. On the face they all began from rev-vdW-DF2's spin, so one that favours another may bind it too weakly, by up to several tenths of an eV. In rev-vdW-DF2 at 50 to 400 °C a dose converts or removes nearly all of the main solid in the one layer within reach, so with a deeper reach it might go on. Near or below the simulated amounts of Si*, DFT's layers rebuild the face or react, so their saturation is unsure, and a real face may go on reacting.", "rev-vdW-DF2": {"outcomes": {"50 to 250 °C": "self-limited growth, off the film's composition; a dose converts or removes nearly all of the main solid within reach, so the amounts may depend on that assumed depth", "275 to 625 °C": "unlimited growth, off the film's composition, with solid C favoured; a dose converts or removes nearly all of the main solid within reach, so the amounts may depend on that assumed depth", "650 °C": "unlimited growth, off the film's composition, with solid C favoured"}, "°C": [100, 150, 200, 250, 300, 350, 400], "Ni in a cycle": [20, 24, 28, 30, 32, 46, 48], "Si in a cycle": [40, 48, 56, 59, 63, 93, 95], "Ni from the precursor alone, with no sink for its carbon": [0, 0, 0.014, 0.013, 0.073, 0.71], "Ni from the precursor alone, if its residues can form solids, and its carbon graphite, with no barrier": [0, 0, 0.014, 0.012, 0.074, 0.73], "C left in broken ligands by its first dose": [0.017, 0, 0.73]}, "r²SCAN+rVV10": {"outcomes": {"50 °C": "self-limited growth, off the film's composition", "75 to 325 °C": "self-limited growth, off the film's composition; a dose converts or removes nearly all of the main solid within reach, so the amounts may depend on that assumed depth", "350 to 650 °C": "unlimited growth, off the film's composition, with solid C favoured; a dose converts or removes nearly all of the main solid within reach, so the amounts may depend on that assumed depth"}, "°C": [100, 150, 200, 250, 300, 350, 400], "Ni in a cycle": [16, 20, 22, 28, 29, 31, 50], "Si in a cycle": [33, 40, 44, 57, 58, 62, 100], "Ni from the precursor alone, with no sink for its carbon": [0, 0, 0, 0.021, 0, 0.011, 0.044], "Ni from the precursor alone, if its residues can form solids, and its carbon graphite, with no barrier": [0, 0, 0, 0.019, 0, 0.011, 0.045], "C left in broken ligands by its first dose": [0, 0.012, 0.01, 0.22, 0.99, 2.2]}, "optB88-vdW": {"outcomes": {"50 to 250 °C": "self-limited growth, off the film's composition; a dose converts or removes nearly all of the main solid within reach, so the amounts may depend on that assumed depth", "275 to 325 °C": "unlimited growth, off the film's composition; a dose converts or removes nearly all of the main solid within reach, so the amounts may depend on that assumed depth", "350 to 650 °C": "unlimited growth, off the film's composition, with solid C favoured; a dose converts or removes nearly all of the main solid within reach, so the amounts may depend on that assumed depth"}, "°C": [100, 150, 200, 250, 300, 350, 400], "Ni in a cycle": [22, 25, 27, 29, 44, 46, 45], "Si in a cycle": [43, 51, 54, 58, 89, 92, 90], "Ni from the precursor alone, with no sink for its carbon": [0, 0, 0, 0, 0.022, 0.075, 0.26], "Ni from the precursor alone, if its residues can form solids, and its carbon graphite, with no barrier": [0, 0, 0, 0, 0.022, 0.076, 0.27], "C left in broken ligands by its first dose": [0, 0, 0, 0.01, 0.15, 0.65, 1.5]}, "RPBE": {"outcomes": {"50 to 650 °C": "self-limited growth, off the film's composition; a dose converts or removes nearly all of the main solid within reach, so the amounts may depend on that assumed depth"}, "°C": [100, 150, 200, 250, 300, 350, 400], "Ni in a cycle": [17, 20, 20, 20, 20, 21, 20], "Si in a cycle": [34, 39, 40, 40, 40, 41, 41], "Ni from the precursor alone, with no sink for its carbon": [0, 0, 0, 0, 0, 0, 0], "Ni from the precursor alone, if its residues can form solids, and its carbon graphite, with no barrier": [0, 0, 0, 0, 0, 0, 0], "C left in broken ligands by its first dose": [0, 0, 0, 0, 0, 0, 0]}, "rev-vdW-DF2, if every adsorbate crowds every other": {"50 to 650 °C": "no growth of Ni2Si"}, "rev-vdW-DF2, if a metal atom can join or leave the film with one halogen, as at a kink": {"50 to 250 °C": "self-limited growth, off the film's composition; a dose converts or removes nearly all of the main solid within reach, so the amounts may depend on that assumed depth", "275 to 625 °C": "unlimited growth, off the film's composition, with solid C favoured; a dose converts or removes nearly all of the main solid within reach, so the amounts may depend on that assumed depth", "650 °C": "unlimited growth, off the film's composition, with solid C favoured"}}, "one_simulated_cycle": {"about": "Cycle 40 of rev-vdW-DF2's simulation at 150 °C, on each nm². Only the largest amounts are given.", "doses": [{"dose": "Ni(tmeda)Cl2", "gases_given_off_less_taken_up": {"Ni(tmeda)Cl2(g)": -24, "tmeda(g)": 24, "SiCl4(g)": 6.4, "SiCl2(g)": 2.9, "SiHCl3(g)": 0.31, "CH3N(CH3)CHCHN(CH3)CH3(g)": 0.14, "H2(g)": 0.007}, "left_after_its_purge": {"SiCl3*": 3.2, "NiCl2*": 2.8, "Cl*": 1.9}, "change_in_solids": {"Ni2Si(s)": 8.1, "NiSi2(s)": -5.0, "Ni31Si12(s)": 0.31, "Ni3Si(s)": 0.095}}, {"dose": "SiH4", "gases_given_off_less_taken_up": {"H2(g)": 130, "SiH4(g)": -64, "SiCl2(g)": 4.9, "SiHCl3(g)": 1.0, "SiH2Cl2(g)": 0.54, "HCl(g)": 0.019}, "left_after_its_purge": {"Si*": 15, "Cl*": 3.2}, "change_in_solids": {"NiSi2(s)": 29, "Ni2Si(s)": -8.1, "Ni31Si12(s)": -0.31, "Ni3Si(s)": -0.095}}, {"dose": "H2", "gases_given_off_less_taken_up": {"H2(g)": -0.77, "SiH2Cl2(g)": 0.39, "HCl(g)": 0.38, "SiH3Cl(g)": 0.12}, "left_after_its_purge": {"Si*": 15, "Cl*": 1.9}, "change_in_solids": {}}]}, "simulated_window_up_to_400_°C": {"rev-vdW-DF2": "none", "r²SCAN+rVV10": "none", "optB88-vdW": "none", "RPBE": "none", "agreement": "No functional has one.", "rev-vdW-DF2, if every adsorbate crowds every other": "none", "rev-vdW-DF2, if a metal atom can join or leave the film with one halogen, as at a kink": "none", "self-limited growth, without the window's other conditions": {"rev-vdW-DF2": "50 to 250 °C", "r²SCAN+rVV10": "50 to 325 °C", "optB88-vdW": "50 to 250 °C", "RPBE": "50 to 400 °C"}}}